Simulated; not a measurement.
{"formula": "SmNiSi2", "space_group": "Cmcm", "property": "orbital make-up of the electronic states", "method": {"name": "r²SCAN, with Löwdin's projections of the states", "program": "our DFT code", "known_error": "In our tests on 61 crystals, our DFT code and VASP agreed within 0.05 eV on a centre and 1 point on a share nine times in ten, but another choice of orbitals often changes a share by 10 to 60% of itself, and typically moves a centre by 0.1 eV, or by 0.3 for an early metal's d and 0.7 for a metal's p."}, "notes": ["Our DFT code projects the states on free atoms' orbitals, made orthogonal by Löwdin's method, and our own script averages over energy, so counts and shares are approximate.", "A shell's centre is the mean energy of the middle 80% of its filled states, over all its element's atoms, and its marks are the means around their 10% and 90% points. Its count includes its share of the bonds, so a formally empty shell has one too.", "Energies are from the Fermi level, and states are counted down to −12 eV, or −17 for Sm 5d and Si 3p. A shell may have gaps between its marks, so its centre is a mean and needn't be a level. Weight in a distant band can pull a mark far out, and the centre too.", "Densities of states are of both spins, and are converged to about 5%, except beside narrow peaks and in dips. Those at the Fermi level are averaged over about 0.1 eV, so beside a steep edge they take in its tail.", "The rest of the states lies in shells that aren't named, such as most elements' outer s, or in no orbital, as between the atoms. Most metals' empty p shells aren't projected on, so their neighbours' counts and shares take in part of that weight.", "The d shell of Sm is wide enough to take in part of the neighbours' states, so its weight in the filled states and at the Fermi level can be too high.", "The remaining notes are on the crystal's structure and ground state.", "Sm is calculated as trivalent, with its 4f electrons held in the core, so their moment and levels are left out. Its PAW file is pslibrary's, regenerated with an added f projector that was set by agreement with VASP."], "structure": {"cell": {"a": 4.077, "b": 16.348, "c": 4.01}, "sites": [["Sm", "4c", 0, 0.1068, 0.25], ["Ni", "4c", 0, 0.3197, 0.25], ["Si", "4c", 0, 0.4592, 0.25], ["Si", "4c", 0, 0.7501, 0.25]], "relaxed_in": "r²SCAN", "starting_structure": "a calculated one from the Materials Project"}, "values": {"filled_shells": {"Sm 5d": {"electrons_per_atom": 2.4, "centre_eV": -2.83, "lower_mark_eV": -8.1, "upper_mark_eV": -0.5}, "Ni 3d": {"electrons_per_atom": 8.9, "centre_eV": -2.57, "lower_mark_eV": -4.1, "upper_mark_eV": -1.3}, "Si 3p": {"electrons_per_atom": 2.9, "centre_eV": -3.58, "lower_mark_eV": -7.4, "upper_mark_eV": -1.0}}, "states_at_the_fermi_level_per_eV_per_atom": 0.38, "mean_states_per_eV_per_atom_in_ranges_from_the_fermi_level": {"−1.5 to 0 eV": 0.53, "−0.3 to 0 eV": 0.39, "0 to 0.3 eV": 0.33, "0 to 1.5 eV": 0.27}, "shares_at_the_fermi_level_percent": {"Sm 5d": 35, "Si 3p": 28, "Ni 3d": 25, "the rest": 13}, "states_at_the_fermi_level_per_eV_per_atom_of_its_element": {"Sm 5d": 0.53, "Ni 3d": 0.37, "Si 3p": 0.21}}, "ground_state": {"method": "r²SCAN", "program": "our DFT code", "energy_above_hull_meV_per_atom": 0, "magnetic_order_without_4f_moments": "none"}, "notes_on_the_results": {"notes": ["Within 1.5 eV of the Fermi level the density of states, per eV and atom and averaged over about 0.1 eV, is highest (0.76) at the lower end of that range. Within 1.5 eV of the Fermi level it is lowest (0.18) at +0.60 eV."]}, "run_times": {"this_property": ["Our DFT code, r²SCAN single point with density of states (8 atoms, 9×9×9 k-mesh, 4,624-point k-mesh for the density of states): 25 s on 16 vCPUs (AMD EPYC)."]}}